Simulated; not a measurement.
{"formula": "C17H11Br2NO2", "space_group": "P-1", "property": "effective masses", "method": {"name": "r²SCAN+rVV10 without spin–orbit coupling or phonons, as the bare bands' conductivity masses, averaged over each edge's carriers at 300 K", "program": "The DFT code and BoltzTraP2 26.3.1"}, "notes": ["A carrier's mass is the harmonic mean over directions.", "The distance to the next band is the least at one k-point, among the states within 0.1 eV of the edge.", "Values are capped at 50 mₑ. A heavier mass is only rough, and the interpolation's noise can make it far too light.", "Coordinates of k are in the reciprocal axes of the conventional cell."], "caution": "The crystal's structure or ground state is in some doubt; see the notes after the results.", "values": {"electron_mass_mₑ": 6.6, "electron_masses_by_direction_mₑ": {"at 3° from b": 2.7, "at 14° from a": 17, "at 5° from the normal to the ab plane": 48}, "electron_density_of_states_mass_mₑ": 6.3, "effective_density_of_conduction_states_at_300_K_per_cm3": 3.9e+20, "conduction_bottom_at": "zone-boundary point k = (0.5, 0, −0.5)", "distance_to_the_next_conduction_band_eV": 0.28, "hole_mass_mₑ": 5.8, "hole_masses_by_direction_mₑ": {"at 14° from the normal to the bc plane": 3.3, "at 11° from b": 4.8, "normal to the ab plane": "over 50"}, "hole_density_of_states_mass_mₑ": 5.8, "effective_density_of_valence_states_at_300_K_per_cm3": 3.5e+20, "valence_top_at": "zone-boundary point k = (0, 0.5, −0.5)", "distance_to_the_next_valence_band_eV": 0.15}, "structure": {"cell": {"a": 8.543, "b": 8.838, "c": 9.953, "alpha": 94.83, "beta": 97.95, "gamma": 106.27}, "sites": [["C", "2i", 0.0032, 0.2353, -0.0046], ["C", "2i", 0.0529, 0.1416, 0.2529], ["C", "2i", 0.0816, 0.8034, 0.7862], ["C", "2i", 0.1074, 0.7574, 0.9159], ["C", "2i", 0.1377, 0.1799, 0.0344], ["C", "2i", 0.1626, 0.1321, 0.1632], ["C", "2i", 0.1965, 0.4267, 0.6348], ["C", "2i", 0.2416, 0.4974, 0.5206], ["C", "2i", 0.3044, 0.0669, 0.2061], ["C", "2i", 0.2809, 0.4879, 0.7666], ["C", "2i", 0.3757, 0.6348, 0.5413], ["C", "2i", 0.4082, 0.129, 0.4575], ["C", "2i", 0.4143, 0.6262, 0.7886], ["C", "2i", 0.4478, 0.1706, 0.764], ["C", "2i", 0.4397, 0.7243, 0.3114], ["C", "2i", 0.4592, 0.7365, 0.4501], ["C", "2i", 0.4582, 0.6979, 0.6759], ["H", "2i", 0.0174, 0.7295, 0.1058], ["H", "2i", 0.072, 0.1049, 0.3535], ["H", "2i", 0.1659, 0.7965, 0.7152], ["H", "2i", 0.2139, 0.7179, 0.9487], ["H", "2i", 0.1727, 0.4469, 0.4198], ["H", "2i", 0.2219, 0.1702, 0.9641], ["H", "2i", 0.2581, 0.9476, 0.2343], ["H", "2i", 0.2425, 0.4296, 0.8531], ["H", "2i", 0.3745, 0.0597, 0.1232], ["H", "2i", 0.3376, 0.0868, 0.6995], ["H", "2i", 0.4787, 0.6751, 0.8914], ["O", "2i", 0.3123, 0.0111, 0.4879], ["O", "2i", 0.4724, 0.1761, 0.888], ["N", "2i", 0.4171, 0.1623, 0.3262], ["Br", "2i", 0.0114, 0.2418, 0.6079], ["Br", "2i", 0.2689, 0.5627, 0.198]], "relaxed_in": "r²SCAN+rVV10", "starting_structure": "a measured one from the Crystallography Open Database"}, "ground_state": {"method": "r²SCAN+rVV10", "program": "dft", "energy_above_hull_meV_per_atom": 289, "magnetic_order": "none"}, "notes_on_the_results": {"notes": ["Holes, whose edge lies at the zone-boundary point k = (0, 0.5, −0.5): 3.34 mₑ at 14° from the normal to the bc plane, 4.80 at 11° from b and 73 normal to the ab plane, with a harmonic mean of 5.76. Their density-of-states mass, with all bands and valleys, is 5.81 mₑ. At the edge's own wavevector, the next band lies 0.25 eV lower. Among the states within 0.1 eV of the edge, that vertical distance falls to about 0.15 eV.", "The remaining notes are on the crystal's structure and ground state.", "Its volume ends 5% smaller than in the measured structure from which it began. The calculation leaves out thermal and zero-point expansion.", "In our tests on crystals of molecules, so narrow a gap in r²SCAN+rVV10 was typically 25 to 40% narrower than HSE06's, which may itself be too narrow."], "on_the_method": {"known_error": "We have no test on crystals of molecules or on bands as narrow as its electrons' and holes', whose masses depend strongly on the functional, and whose real carriers often hop as small polarons."}}, "run_times": {"this_property": ["r²SCAN+rVV10 single point with band energies, 5 runs (66 atoms, 18 k-points): from 12 s (bands at 1 k-point) to 2.3 min (bands at 320 k-points) on 16 vCPUs (Intel Xeon), summing to 5.8 min.", "BoltzTraP2, band interpolation and Boltzmann transport (66 atoms, 4 bands, 313 irreducible k-points): 2 s on 4 vCPUs (Intel Xeon).", "Together these used 93 vCPU-minutes."]}}